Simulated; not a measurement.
{"formula": "Cu2InAlS4", "space_group": "I-42m", "property": "point defect", "of": {"defect": "interstitial H"}, "method": {"name": "r²SCAN supercell at one k-point, searched from several starting structures in PBEsol, corrected for its size, and set against HSE06's band edges", "program": "VASP 6.6.1, with our DFT code for the band edges and the permittivity, and pydefect 0.10.1 for the correction", "known_error": "Hydrogen's levels were 0.07 eV from measured ones on average in eight semiconductors; formation energies were 0.5 eV off for Schottky and Frenkel pairs, nearly all in halides, and a like calculation of neutral oxygen vacancies was 0.8 eV off."}, "notes": ["Charges from +1 to −1 were calculated, in a supercell of 48 atoms whose images lie 10.1 Å apart. There, at one mean-value k-point, away from Γ, VASP relaxed eleven defect structures with PBEsol, and then, with r²SCAN, the best at each charge that the defect held. A relaxation stops, often at its first step in the second functional, once it is predicted to gain under 4 meV more in the first or 8 meV in the second, and that gain is counted. One that runs out of steps may have up to 50 meV left. The size correction (after Kumagai and Oba) uses a static permittivity of 8.7 to 9.8 by axis.", "H₂ is taken as no richer than at 1000 K and 1 bar, and all else is at 0 K. Steam and hydrogen's other gaseous compounds are counted only as solids at 0 K, so in a crystal that hydrogen reduces easily the true formation energy is higher.", "Only its likeliest places were calculated, so a lower one may have been missed. Only the nearest neighbours are listed, so longer bonds may be left out.", "The remaining notes are on the crystal's structure and ground state.", "r²SCAN puts Cu's and Ag's filled d levels too high, so such a compound's gap is typically 0.6 to 1.1 eV too narrow, and can close."], "caution": "Some of these results are doubtful; see the notes after them.", "structure": {"cell": {"a": 5.416, "c": 10.739}, "sites": [["Cu", "4d", 0, 0.5, 0.25], ["In", "2a", 0, 0, 0], ["Al", "2b", 0, 0, 0.5], ["S", "8i", 0.2325, 0.2325, 0.3689]], "relaxed_in": "r²SCAN", "starting_structure": "a calculated one from the Alexandria database"}, "values": {"host_band_gap_eV": 1.76, "stable_charges": [1, -1], "transition_levels": [{"charges": "+1/-1", "above_valence_band_eV": 1.19, "below_conduction_band_eV": 0.57}], "formation_energy_with_fermi_level_at_valence_band_top_eV": {"+1": 0.86, "-1": 3.24}, "formation_energy_with_fermi_level_in_mid_gap_eV": 1.74, "growth_for_these_energies": {"favours_the_defect": "most", "chemical_potentials_from_elements_at_0_K_eV": {"H": -0.71}, "in_equilibrium_with": ["H₂ gas at 1000 K and 1 bar"]}}, "ground_state": {"method": "r²SCAN", "program": "our DFT code", "energy_above_hull_meV_per_atom": 4, "magnetic_order": "none"}, "notes_on_the_results": {"notes": ["Aligned by the mean electrostatic potential, HSE06's valence-band top lies 0.76 eV below r²SCAN's, and its conduction-band bottom 0.09 eV above r²SCAN's, whose gap is 0.91 eV with the supercell's settings. Unless it is said below, a deep level stays put while those edges move, so its depth changes by that edge's shift.", "The level (+1/−1) takes more than one electron at once (negative U), and there the charge 0 lies 0.48 eV higher with its electron self-trapped (and its self-interaction taken out).", "At a charge of +1, it has 1 S at 1.39 Å, and one Cu atom has moved 0.7 Å away from it. At a charge of −1, it has 1 Al at 1.71 Å and 1 In at 1.90 Å.", "These further numbers aren't settled. The distortion that traps the electron costs 0.46 eV, so that its light would peak at 1.21 eV.", "With the Fermi level at the valence-band top, the formation energy is 2.52 eV at a charge of 0. By these runs that charge is never stable."]}, "run_times": {"this_property": ["Our DFT code, r²SCAN single point (8 atoms, 75 k-points): 8 s on 4 vCPUs (AMD EPYC).", "Our DFT code, HSE06 single point with band energies (8 atoms, 5×5×5 k-mesh, bands at 1 k-point): 44 s on 16 vCPUs (AMD EPYC).", "Our DFT code, r²SCAN single point with band energies (8 atoms, 147 k-points, bands at 4 k-points): 9 s on 4 vCPUs (AMD EPYC).", "Our DFT code, r²SCAN DFPT Γ-point phonons, permittivity and Born charges with their ground state (8 atoms, 147 k-points, 9×9×9 k-mesh for the density and further k-points of its own for the field's response): 49 s on 16 vCPUs (AMD EPYC).", "pydefect, finite-size charge corrections, 17 runs: 2 to 3 s each on 4 vCPUs (AMD EPYC), summing to 35 s.", "Its runs, timed or not, include those on the perfect crystal, and any on an element, but not those behind its hull of competing phases."]}}